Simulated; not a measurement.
{"formula": "Ca(SCN)2", "space_group": "C2/c", "property": "Raman spectrum", "method": {"name": "harmonic modes at Γ, from force constants, Born charges and Raman tensors by perturbation theory in r²SCAN, with Placzek's formula for a powder's areas at 532 nm and 300 K, off resonance", "program": "The DFT code, with our own scripts for the modes, their symmetries and their areas", "known_error": "In our tests on 40 insulators, half of 110 measured Raman lines were met within 1.4%, and nine in ten within 7%; the line of largest area was the one that is measured strongest in 8 of 10 crystals (whose spectra we took from memory), and no efficiency was set against a measured one."}, "notes": ["Strongest means of largest area. Widths aren't calculated, and a narrow line may stand taller.", "Only a few kinds of bond are examined in naming a mode's motion, so it may also stretch others.", "The remaining notes are on the crystal's structure and ground state.", "The gap in r²SCAN is typically 20 to 30% too narrow, by our tests."], "caution": "Some of these results are doubtful; see the notes after them.", "values": {"lines_allowed_by_symmetry": 21, "strongest_line_cm-1": 157, "strongest_line_percent_of_area": 16, "strongest_line_efficiency_1e-9_per_cm_per_sr": 270, "total_efficiency_1e-9_per_cm_per_sr": 1700, "lines": [{"frequency_cm-1": 81, "symmetry": "Bg", "area_percent_of_strongest": 4, "kinetic_energy_and_motion": "Ca 65%, S 30%"}, {"frequency_cm-1": 84, "symmetry": "Ag", "area_percent_of_strongest": 64, "kinetic_energy_and_motion": "S 87%; shifts SCN groups"}, {"frequency_cm-1": 100, "symmetry": "Bg", "area_percent_of_strongest": 76, "kinetic_energy_and_motion": "S 87%"}, {"frequency_cm-1": 125, "symmetry": "Ag", "area_percent_of_strongest": 15, "kinetic_energy_and_motion": "Ca 45%, S 42%"}, {"frequency_cm-1": 127, "symmetry": "Bg", "area_percent_of_strongest": 70, "kinetic_energy_and_motion": "N 50%, S 32%, C 17%"}, {"frequency_cm-1": 156, "symmetry": "Bg", "area_percent_of_strongest": 17, "kinetic_energy_and_motion": "S 54%, Ca 23%, N 16%"}, {"frequency_cm-1": 157, "symmetry": "Ag", "area_percent_of_strongest": 100, "kinetic_energy_and_motion": "S 57%, N 29%; turns SCN groups"}, {"frequency_cm-1": 173, "symmetry": "Ag", "area_percent_of_strongest": 21, "kinetic_energy_and_motion": "S 35%, N 35%, Ca 15%; shifts SCN groups"}, {"frequency_cm-1": 178, "symmetry": "Ag", "area_percent_of_strongest": 15, "kinetic_energy_and_motion": "N 47%, C 24%, S 22%; shifts SCN groups"}, {"frequency_cm-1": 180, "symmetry": "Bg", "area_percent_of_strongest": 19, "kinetic_energy_and_motion": "S 32%, N 29%, C 20%; shifts SCN groups"}, {"frequency_cm-1": 201, "symmetry": "Bg", "area_percent_of_strongest": 14, "kinetic_energy_and_motion": "N 63%, C 23%"}, {"frequency_cm-1": 226, "symmetry": "Bg", "area_percent_of_strongest": 4, "kinetic_energy_and_motion": "Ca 83%"}, {"frequency_cm-1": 235, "symmetry": "Ag", "area_percent_of_strongest": 50, "kinetic_energy_and_motion": "N 57%, C 20%, Ca 19%"}, {"frequency_cm-1": 493, "symmetry": "Bg", "area_percent_of_strongest": 1, "kinetic_energy_and_motion": "C 71%, N 24%; bends SCN groups"}, {"frequency_cm-1": 509, "symmetry": "Ag", "area_percent_of_strongest": 1, "kinetic_energy_and_motion": "C 72%, N 24%; bends SCN groups"}, {"frequency_cm-1": 515, "symmetry": "Bg", "area_percent_of_strongest": "<1", "kinetic_energy_and_motion": "C 72%, N 22%; bends SCN groups"}, {"frequency_cm-1": 516, "symmetry": "Ag", "area_percent_of_strongest": 1, "kinetic_energy_and_motion": "C 74%, N 18%; bends SCN groups"}, {"frequency_cm-1": 824, "symmetry": "Ag", "area_percent_of_strongest": 32, "kinetic_energy_and_motion": "S 41%, N 39%, C 20%; stretches C–S"}, {"frequency_cm-1": 827, "symmetry": "Bg", "area_percent_of_strongest": 4, "kinetic_energy_and_motion": "S 41%, N 39%, C 20%; stretches C–S"}, {"frequency_cm-1": 2074, "symmetry": "Ag", "area_percent_of_strongest": 67, "kinetic_energy_and_motion": "C 61%, N 39%; stretches C–N"}, {"frequency_cm-1": 2079, "symmetry": "Bg", "area_percent_of_strongest": 41, "kinetic_energy_and_motion": "C 61%, N 38%; stretches C–N"}], "optical_modes_by_where_symmetry_allows_them": {"Raman": "10Ag + 11Bg", "infrared": "9Au + 9Bu"}, "mean_electronic_permittivity": 3.51}, "structure": {"cell": {"a": 9.754, "b": 6.404, "c": 7.761, "beta": 90.29}, "sites": [["Ca", "4e", 0, 0.0883, 0.25], ["C", "8f", 0.1162, 0.3599, 0.8979], ["N", "8f", 0.0566, 0.2128, 0.95], ["S", "8f", 0.2006, 0.4426, 0.3233]], "relaxed_in": "r²SCAN", "starting_structure": "a measured one from the Crystallography Open Database"}, "ground_state": {"method": "r²SCAN", "program": "dft", "energy_above_hull_meV_per_atom": 193, "magnetic_order": "none"}, "notes_on_the_results": {"notes": ["The line at 100 cm⁻¹ is 76% as strong as the strongest, so the calculation's error could make them change places.", "In the vibration at 157 cm⁻¹, with the largest move of an atom taken as 0.1 Å, the first-order changes of length include 0.00 to +0.04 Å for Ca–N (2.52 to 2.53 Å long) and −0.11 to +0.11 Å for Ca–S (3.05 to 3.12 Å long).", "A separate calculation of its harmonic spectrum, by frozen waves, found no imaginary mode at its own wavevectors."]}, "run_times": {"this_property": ["r²SCAN DFPT Γ-point phonons, permittivity and Born charges with their ground state (14 atoms, 48 k-points, further k-points of its own for the field's response): 26 s on 16 vCPUs (AMD EPYC).", "r²SCAN DFPT Raman tensors and χ⁽²⁾ with their ground state (14 atoms, 18 k-points, 48-point k-mesh for the density and further k-points of its own for the field's response): 40 s on 16 vCPUs (Intel Xeon).", "Together these used 18 vCPU-minutes."]}}